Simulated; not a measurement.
{"formula": "ZnSiO3", "space_group": "R-3", "property": "elastic stiffness", "method": {"name": "r²SCAN, from the stresses under strains of about 1% with the atoms relaxed, at 0 K", "program": "dft", "known_error": "In our tests of r²SCAN on semiconductors and insulators without moments, the bulk modulus was typically 6% from the measured one (167 crystals), and the shear modulus 4%, mostly too high (57)."}, "notes": ["The constants are the independent ones, in Voigt's notation, with x along a and y in the plane of a and b.", "The first three moduli are a polycrystal's, as Hill's means of Reuss's and Voigt's bounds, and they give the sound speeds and the Debye temperature. The hydrostatic bulk modulus is a single crystal's, in the limit of zero pressure. The minimum conductivity is Cahill's estimate of what vibrations alone would carry in the same solid fully disordered, at high temperature, and isn't the crystal's.", "An elastically stable crystal can still have unstable vibrations.", "The remaining notes are on the crystal's structure and ground state.", "The gap in r²SCAN is typically 20 to 30% too narrow, by our tests."], "caution": "Some of these results are doubtful; see the notes after them.", "values": {"bulk_modulus_GPa": 215, "shear_modulus_GPa": 77.0, "young_modulus_GPa": 206, "poisson_ratio": 0.34, "elastically_stable": true, "elastic_constants_GPa": {"C11": 456, "C12": 170, "C13": 99.6, "C33": 328, "C44": 32.9, "C14": 23.6, "C15": 1.8}, "density_g_per_cm3": 5.24, "hydrostatic_bulk_modulus_GPa": 210, "bulk_modulus_bounds_GPa": [210, 220], "shear_modulus_bounds_GPa": [54.3, 99.8], "universal_anisotropy_index": 4.2, "bulk_over_shear_modulus": 2.79, "young_moduli_along_x_y_z_GPa": [349, 349, 296], "linear_compressibilities_along_x_y_z_per_TPa": [1.23, 1.23, 2.3], "longitudinal_sound_speed_km_per_s": 7.79, "transverse_sound_speed_km_per_s": 3.83, "mean_sound_speed_km_per_s": 4.3, "debye_temperature_K": 617, "minimum_lattice_thermal_conductivity_W_per_m_K": 2.0}, "measured": ["Measured: bulk modulus 216 GPa (powder, static compression to 12 GPa).", "Measured: bulk modulus 216 GPa (ilmenite, static compression XRD).", "Measured: density 5.253 g/cm³ (ilmenite, X-ray density, powder X-ray diffraction)."], "structure": {"cell": {"a": 4.748, "c": 13.774}, "sites": [["Zn", "6c", 0, 0, 0.132], ["Si", "6c", 0, 0, 0.3397], ["O", "18f", 0.0091, 0.3816, 0.9281]], "relaxed_in": "r²SCAN", "starting_structure": "a calculated one from the Open Quantum Materials Database"}, "ground_state": {"method": "r²SCAN", "program": "dft", "energy_above_hull_meV_per_atom": 115, "magnetic_order": "none"}, "notes_on_the_results": {"notes": ["The crystal is so anisotropic that its polycrystal's shear modulus, and what follows from that, is only a rough guide.", "The remaining notes are on the crystal's structure and ground state.", "Another structure of this formula, a measured one (COD 2106565) in space group C2/c, lies 88 meV per atom below the crystal."]}, "run_times": {"this_property": ["r²SCAN relaxation in a fixed cell for the elastic constants, 4 runs (10 atoms, 6×6×6 k-mesh, 5 steps): 11 to 12 s each on 16 vCPUs (AMD EPYC), summing to 46 s.", "r²SCAN relaxation in a fixed cell for the elastic constants (10 atoms, 6×6×6 k-mesh, 1 step): 5 s on 4 vCPUs (AMD EPYC).", "Together these used 13 vCPU-minutes."]}}